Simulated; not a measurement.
{"series": "Ti(CH3)Cl* → Ti(CH3)* + Cl* on Al₃Ti(110)", "what_changes": "the layer that covers the face", "about": "These values are gathered from the members' own records, and the series may have further members that aren't given here. A pair of members is compared in the methods that have both. The methods disagree on it if two put it in opposite orders, each by more than any stated margin, and it's otherwise too close to tell if one is within that margin. Signs are counted likewise. A percentage is null where the mean size is within the margin. Agreement between methods doesn't show that they're right.", "quantities": [{"quantity": "the top above the reactants, in eV", "methods_and_checks": ["Plane-wave PAW DFT. rev-vdW-DF2 made the structures and vibrations, from starts that learned potentials proposed, and r²SCAN+rVV10, optB88-vdW and RPBE are single points on those structures. optB88-vdW is close kin to rev-vdW-DF2, so their agreement shows little. RPBE has no dispersion, so it binds large fragments too weakly, to the slab and to each other. A star marks what is adsorbed. Energies are electronic, with no zero-point energy unless they say so. PET-MAD ran with D3 dispersion. A covered cell keeps its whole layer, and no barrier to getting through that is counted. Against 15 barriers of small molecules on Ru, Rh, Ir and NiAl, derived from measurements (three are those of functionals that match molecular beams, one of them RPBE), the mean absolute error was 0.41 eV (46% of the mean size) in rev-vdW-DF2, 0.50 (55%) in r²SCAN+rVV10, 0.35 (39%) in optB88-vdW and 0.16 (18%) in RPBE. On average rev-vdW-DF2 put the 7 from the gas 0.56 eV (77%) too low, the 5 splittings on the surface 0.29 eV (31%) too low and the 3 recombinations 0.28 eV (22%) too high. In rev-vdW-DF2, 29 differences between them of over 0.2 eV (0.87 on average) were 58% off, and 86% had the right sign. So rev-vdW-DF2 missed our pass mark (0.2 eV and 25%, with differences under 50% off and 85% right in sign). RPBE met it. Trends between faces are barely tested. No measured case had a halogen, a precursor or a large ligand, or was on Mo or a silicide. That check is of clean faces. Among spectators only two values were checked, water's binding among O on Ru and CO's barrier to burning among O on Rh (with 0.44 of a layer, against the measured 0.5), and the mean absolute error was 0.18 eV (20% of the mean size) in rev-vdW-DF2, 0.33 (37%) in r²SCAN+rVV10, 0.18 (21%) in optB88-vdW and 0.27 (30%) in RPBE. These are too few for a pass."], "members": [{"member": "none", "r²SCAN+rVV10": 1.02, "RPBE": 1.01}, {"member": "Al(CH3)*, 8 in the cell, or 5.7 a nm²", "note": "Its own record lists doubts. ", "rev-vdW-DF2": 0.93, "r²SCAN+rVV10": 1.03, "optB88-vdW": 0.84, "RPBE": 1.16}]}]}